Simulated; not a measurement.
{"formula": "Nd2Zn5Pb", "space_group": "Cmcm", "property": "relaxed structure and formation energy", "method": {"name": "r²SCAN", "program": "our DFT code", "known_error": "On compounds of trivalent lanthanides with 4f in the core in our tests, it missed measured volumes by 1.5% and five formation enthalpies by 0.1 eV per atom on average. Its competing phases and elements may have used one too. Put on one zero, their energies agreed within 0.13 meV per atom in nine of ten, but about one magnetic run in fifty ended in another state."}, "notes": ["A learned potential took the relaxation's first steps, and DFT finished it. No distortion of lower symmetry was looked for, except any that an order of spins or orbitals brings, so the crystal may be unstable against one.", "The values with spin–orbit coupling rest on a further run, with no atom moved. All the others leave it out. The coupling's change in the states at the Fermi level is from a coarse mesh of k-points, which in our tests left it up to 0.06 per eV per atom off.", "The hull is built from a list of measured and predicted phases of these elements, in the same method. Most of those were relaxed by a learned potential and then loosely by DFT, which in a few left the potential's cell as it was.", "The states at the Fermi level are averaged over about 0.1 eV.", "A label such as Nd1 counts that element's sites, in the structure's order.", "The formation energy is relative to double hcp Nd, hcp Zn and fcc Pb.", "Our list of phases has no other structure of this formula, so none was compared.", "Nd is calculated as trivalent, with its 4f electrons held in the core, so their moment and levels are left out. Its PAW file is pslibrary's, regenerated with an added f projector that was set by agreement with VASP.", "Holding 4f in the core leaves false steps in formation energy from one lanthanide to the next. The energy above the hull mostly cancels these steps. A frozen 4f shell overstates the lanthanides' contraction. In our r²SCAN tests against measured cells, insulators' volumes were typically 2% too large with Pr or Nd and 1 to 2% too small with Dy to Tm, against 0.5% too large with Y, La or Lu.", "Its values with spin–orbit coupling are our DFT code's without it, plus the changes that VASP finds in r²SCAN, since our DFT code can't add it with our PAW files that hold 4f electrons in the core."], "values": {"formation_energy_eV_per_atom": -0.463, "energy_above_hull_meV_per_atom": 3, "band_gap_eV": 0.0, "states_at_fermi_level_per_eV_per_atom": 0.39, "unenhanced_sommerfeld_coefficient_mJ_per_K2_per_mol_of_atoms": 0.92, "density_g_per_cm3": 8.16, "volume_Å3_per_atom": 20.92, "magnetic_order_without_4f_moments": "none", "formation_energy_with_spin_orbit_eV_per_atom": -0.464, "band_gap_with_spin_orbit_eV": 0.0, "states_at_fermi_level_with_spin_orbit_per_eV_per_atom": 0.4, "dimensions_of_bonding": 3, "is_polar": false, "nearest_neighbours_Å": {"Zn–Zn": 2.52, "Zn–Pb": 2.71, "Nd–Zn": 3.09}, "neighbours": {"Nd1": "10 Zn (2 at 3.24, 4 at 3.45 and 4 at 3.66 Å) and 4 Pb at 3.30 Å", "Nd2": "13 Zn at 3.09 to 3.29 Å and 2 Pb at 3.35 Å", "Zn1": "6 Zn (2 at 2.53 and 4 at 2.85 Å), 1 Pb at 2.71 Å and 5 Nd (1 at 3.09 and 4 at 3.66 Å)", "Zn2": "6 Zn at 2.52 to 2.85 Å and 4 Nd (2 at 3.14, 1 at 3.24 and 1 at 3.28 Å)", "Zn3": "4 Zn (2 at 2.52, 1 at 2.53 and 1 at 2.73 Å), 1 Pb at 2.77 Å and 5 Nd (2 at 3.18, 1 at 3.29 and 2 at 3.45 Å)", "Pb": "3 Zn (1 at 2.71 and 2 at 2.77 Å) and 6 Nd (4 at 3.30 and 2 at 3.35 Å)"}, "lowest_mixture_of_other_formulas": [{"formula": "NdZn4", "space_group": "Cmcm", "share_of_atoms": 0.625, "formation_energy_eV_per_atom": -0.375, "structure_is_by_analogy": true}, {"formula": "NdZnPb", "space_group": "P6_3/mmc", "share_of_atoms": 0.375, "formation_energy_eV_per_atom": -0.617, "structure_is_by_analogy": true}], "energy_above_that_mixture_meV_per_atom": 3}, "measured": ["Measured at 200 K: a = 4.459 Å, b = 16.622 Å and c = 9.119 Å (Suen and Bobev, Inorganic Chemistry, 2013; COD 4335669). The relaxed volume is 0.9% smaller. In the measured cell, the relaxed fractional coordinates put every atom within 0.03 Å of its measured place.", "Measured: volume 21.12 Å³/atom (200 K, diffraction)."], "structure": {"cell": {"a": 4.436, "b": 16.624, "c": 9.08}, "sites": [["Nd", "4a", 0, 0, 0], ["Nd", "4c", 0, 0.2048, 0.25], ["Zn", "4c", 0, 0.3908, 0.25], ["Zn", "8f", 0, 0.1855, 0.6098], ["Zn", "8f", 0, 0.341, 0.5137], ["Pb", "4c", 0, 0.5536, 0.25]], "relaxed_in": "r²SCAN", "before_relaxation": {"source": "a measured one from the Crystallography Open Database", "space_group": "Cmcm", "cell": {"a": 4.459, "b": 16.622, "c": 9.119}, "sites": [["Nd", "4a", 0, 0, 0], ["Nd", "4c", 0, 0.2038, 0.25], ["Zn", "4c", 0, 0.3923, 0.25], ["Zn", "8f", 0, 0.1852, 0.6089], ["Zn", "8f", 0, 0.3424, 0.5157], ["Pb", "4c", 0, 0.5536, 0.25]]}}, "notes_on_the_results": {"notes": ["The relaxed crystal is itself among the listed phases, one from the Materials Project, and the Materials Project or the COD lists a sample in its space group.", "No lower state came from starting with parallel or opposed spins."]}, "run_times": {"relaxation_and_ground_state": ["The learned potential PET-OMat, first guess at the structure, which DFT may not use (16 atoms): 13 s on 4 vCPUs (AMD EPYC).", "Our DFT code, r²SCAN single point, 3 runs (16 atoms): from 16 s (120 k-points, light settings) to 23 s (45 k-points, spin-polarised) on 4 vCPUs (AMD EPYC), summing to 57 s.", "Our DFT code, r²SCAN single point, 9 runs: from 11 s (16 atoms, 120 k-points, spin-polarised, light settings) to 31 s (32 atoms, 72 k-points, spin-polarised, light settings) on 16 vCPUs (AMD EPYC), summing to 2.9 min.", "Our DFT code, r²SCAN relaxation (16 atoms, 108 k-points, 5 steps): 17 s on 16 vCPUs (AMD EPYC).", "Our DFT code, r²SCAN single point with band energies (16 atoms, 144 k-points, bands at 142 k-points): 31 s on 16 vCPUs (AMD EPYC)."]}}